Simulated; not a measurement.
{"formula": "Y3NiSi3", "space_group": "Imm2", "property": "orbital make-up of the electronic states", "method": {"name": "r²SCAN, with Löwdin's projections of the states", "program": "our DFT code", "known_error": "In our tests on 61 crystals, our DFT code and VASP agreed within 0.05 eV on a centre and 1 point on a share nine times in ten, but another choice of orbitals often changes a share by 10 to 60% of itself, and typically moves a centre by 0.1 eV, or by 0.3 for an early metal's d and 0.7 for a metal's p."}, "notes": ["Our DFT code projects the states on free atoms' orbitals, made orthogonal by Löwdin's method, and our own script averages over energy, so counts and shares are approximate.", "A shell's centre is the mean energy of the middle 80% of its filled states, over all its element's atoms, and its marks are the means around their 10% and 90% points. Its count includes its share of the bonds, so a formally empty shell has one too.", "Energies are from the Fermi level, and states are counted down to −12 eV, or −17 for Y 4d and Si 3p. A shell may have gaps between its marks, so its centre is a mean and needn't be a level. Weight in a distant band can pull a mark far out, and the centre too.", "Densities of states are of both spins, and are converged to about 5%, except beside narrow peaks and in dips. Those at the Fermi level are averaged over about 0.1 eV, so beside a steep edge they take in its tail.", "The rest of the states lies in shells that aren't named, such as most elements' outer s, or in no orbital, as between the atoms. Most metals' empty p shells aren't projected on, so their neighbours' counts and shares take in part of that weight.", "The d shell of Y is wide enough to take in part of the neighbours' states, so its weight in the filled states and at the Fermi level can be too high."], "caution": "The crystal's structure or ground state is in some doubt; see the notes after the results.", "values": {"filled_shells": {"Y 4d": {"electrons_per_atom": 2.1, "centre_eV": -2.18, "lower_mark_eV": -6.7, "upper_mark_eV": -0.3}, "Ni 3d": {"electrons_per_atom": 8.9, "centre_eV": -2.06, "lower_mark_eV": -3.2, "upper_mark_eV": -0.9}, "Si 3p": {"electrons_per_atom": 3.1, "centre_eV": -2.89, "lower_mark_eV": -5.9, "upper_mark_eV": -0.8}}, "states_at_the_fermi_level_per_eV_per_atom": 0.53, "mean_states_per_eV_per_atom_in_ranges_from_the_fermi_level": {"−1.5 to 0 eV": 0.69, "−0.3 to 0 eV": 0.56, "0 to 0.3 eV": 0.58, "0 to 1.5 eV": 0.48}, "shares_at_the_fermi_level_percent": {"Y 4d": 59, "Si 3p": 17, "Ni 3d": 12, "the rest": 11}, "states_at_the_fermi_level_per_eV_per_atom_of_its_element": {"Y 4d": 0.73, "Ni 3d": 0.46, "Si 3p": 0.22}}, "structure": {"cell": {"a": 3.928, "b": 4.15, "c": 17.479}, "sites": [["Y", "2a", 0, 0, 0], ["Y", "2a", 0, 0, 0.3665], ["Y", "2b", 0, 0.5, 0.6793], ["Ni", "2b", 0, 0.5, 0.1147], ["Si", "2a", 0, 0, 0.5452], ["Si", "2a", 0, 0, 0.8248], ["Si", "2b", 0, 0.5, 0.2405]], "relaxed_in": "r²SCAN", "starting_structure": "a calculated one from the Materials Project"}, "ground_state": {"method": "r²SCAN", "program": "our DFT code", "energy_above_hull_meV_per_atom": 52, "magnetic_order": "ferromagnetic", "kind_of_order_is_decided_in_this_method": false}, "notes_on_the_results": {"notes": ["Within 1.5 eV of the Fermi level the density of states, per eV and atom and averaged over about 0.1 eV, is highest (0.86) at the lower end of that range. Within 1.5 eV of the Fermi level it is lowest (0.21) at +1.45 eV.", "The remaining notes are on the crystal's structure and ground state.", "The crystal lies 52 meV per atom above another structure of this formula, one from our own calculations in space group C2/m.", "The magnetic order is undecided, since the lowest states are too close to rank with confidence. DFT often gives a metal weak moments that the real one lacks, so this one's may not be real."]}, "run_times": {"this_property": ["Our DFT code, r²SCAN single point with density of states, 2 runs (7 atoms, 9×9×9 k-mesh, 17×17×17 k-mesh for the density of states, spin-polarised): 1.7 to 2.8 min each on 16 vCPUs (AMD EPYC)."]}}